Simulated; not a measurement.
{"formula": "C10H9ClN4OS", "space_group": "P-1", "property": "orbital make-up of the electronic states", "method": {"name": "r²SCAN+rVV10, with Löwdin's projections of the states", "program": "our DFT code", "known_error": "In our tests on 61 crystals, our DFT code and VASP agreed within 0.05 eV on a centre and 1 point on a share nine times in ten, but another choice of orbitals often changes a share by 10 to 60% of itself, and typically moves a centre by 0.1 eV, or by 0.3 for an early metal's d and 0.7 for a metal's p."}, "notes": ["Our DFT code projects the states on free atoms' orbitals, made orthogonal by Löwdin's method, and our own script averages over energy, so counts and shares are approximate.", "A shell's centre is the mean energy of the middle 80% of its filled states, over all its element's atoms, and its marks are the means around their 10% and 90% points. Its count includes its share of the bonds, so a formally empty shell has one too.", "Energies are from the valence-band top, and states are counted down to −12 eV. A shell may have gaps between its marks, so its centre is a mean and needn't be a level. Weight in a distant band can pull a mark far out, and the centre too.", "The shares of the highest filled and the lowest empty state are means over any states that are degenerate with them. Those within 0.3 eV can differ, since a flatter band nearby can outweigh that state.", "The rest of the states lies in shells that aren't named, such as most elements' outer s, or in no orbital, as between the atoms.", "The remaining notes are on the crystal's structure and ground state.", "In a crystal of molecules, the gap in r²SCAN+rVV10 was typically 35 to 45% narrower than by G₀W₀ in our tests."], "caution": "Some of these results are doubtful; see the notes after them.", "values": {"filled_shells": {"C 2p": {"electrons_per_atom": 2.7, "centre_eV": -5.03, "lower_mark_eV": -10.0, "upper_mark_eV": -1.0}, "H 1s": {"electrons_per_atom": 0.6, "centre_eV": -6.14, "lower_mark_eV": -10.2, "upper_mark_eV": -3.0}, "O 2p": {"electrons_per_atom": 4.7, "centre_eV": -3.74, "lower_mark_eV": -7.2, "upper_mark_eV": -1.0}, "N 2p": {"electrons_per_atom": 3.3, "centre_eV": -5.74, "lower_mark_eV": -10.4, "upper_mark_eV": -0.8}, "S 3p": {"electrons_per_atom": 4.4, "centre_eV": -1.16, "lower_mark_eV": -4.8, "upper_mark_eV": -0.1}, "Cl 3p": {"electrons_per_atom": 5.1, "centre_eV": -3.17, "lower_mark_eV": -6.5, "upper_mark_eV": -1.3}}, "shares_within_0.3_eV_of_the_valence_band_top_percent": {"S 3p": 58, "C 2p": 17, "N 2p": 16, "Cl 3p": 3, "O 2p": 2, "H 1s": 1, "the rest": 3}, "shares_within_0.3_eV_of_the_conduction_band_bottom_percent": {"N 2p": 51, "C 2p": 33, "O 2p": 10, "H 1s": 1, "S 3p": 1, "the rest": 4}, "shares_of_the_highest_filled_state_percent": {"S 3p": 41, "N 2p": 35, "C 2p": 14, "O 2p": 4, "Cl 3p": 3, "H 1s": 1, "the rest": 3}, "shares_of_the_lowest_empty_state_percent": {"N 2p": 50, "C 2p": 35, "O 2p": 9, "H 1s": 1, "the rest": 5}}, "structure": {"cell": {"a": 6.751, "b": 7.017, "c": 11.895, "alpha": 83.33, "beta": 85.84, "gamma": 74.82}, "sites": [["C", "2i", 0.0138, 0.2019, 0.1065], ["C", "2i", 0.042, 0.3145, 0.7831], ["C", "2i", 0.0504, 0.8567, 0.1768], ["C", "2i", 0.0655, 0.2718, 0.5735], ["C", "2i", 0.0727, 0.9537, 0.8539], ["C", "2i", 0.1649, 0.2918, 0.6737], ["C", "2i", 0.2265, 0.1659, 0.0982], ["C", "2i", 0.2628, 0.8255, 0.168], ["C", "2i", 0.3522, 0.9792, 0.1289], ["C", "2i", 0.3962, 0.2508, 0.4721], ["H", "2i", 0.0295, 0.8036, 0.6021], ["H", "2i", 0.0814, 0.5493, 0.228], ["H", "2i", 0.0825, 0.6519, 0.9184], ["H", "2i", 0.1434, 0.3341, 0.8459], ["H", "2i", 0.2048, 0.1534, 0.3269], ["H", "2i", 0.2387, 0.9251, 0.8479], ["H", "2i", 0.3611, 0.68, 0.1928], ["H", "2i", 0.3867, 0.719, 0.4253], ["H", "2i", 0.5175, 0.9532, 0.1224], ["O", "2i", 0.1169, 0.7252, 0.4314], ["N", "2i", 0.1009, 0.2427, 0.3771], ["N", "2i", 0.1926, 0.2492, 0.4764], ["N", "2i", 0.3561, 0.2968, 0.6709], ["N", "2i", 0.4632, 0.2779, 0.5726], ["S", "2i", 0.453, 0.7778, 0.6449], ["Cl", "2i", 0.3388, 0.3589, 0.0495]], "relaxed_in": "r²SCAN+rVV10", "starting_structure": "a measured one from the Crystallography Open Database"}, "ground_state": {"method": "r²SCAN+rVV10", "program": "our DFT code", "energy_above_hull_meV_per_atom": 299, "magnetic_order": "none"}, "notes_on_the_results": {"notes": ["What a shell has below the lowest energy that is counted, as in the 2s bands of N, O and F, is left out, so its count can be short. That limit may run through a band here, so the marks and centres of H 1s and N 2p may depend on it.", "The remaining notes are on the crystal's structure and ground state.", "Its volume ends 6% smaller than in the measured structure from which it began. The calculation leaves out thermal and zero-point expansion."]}, "run_times": {"this_property": ["Our DFT code, r²SCAN+rVV10 single point with density of states (52 atoms, 48 k-points, 405-point k-mesh for the density of states): 2.3 min on 16 vCPUs (AMD EPYC)."]}}